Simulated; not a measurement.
{"formula": "Ba3In2(PO4)4", "space_group": "P2_1/c", "property": "Seebeck coefficient against doping and temperature", "of": {"carriers": "electrons"}, "method": {"name": "Boltzmann equation at a constant relaxation time, on r²SCAN's bands with spin–orbit coupling", "program": "The DFT code and BoltzTraP2 26.3.1", "known_error": "In our only tests with gaps over 1 eV in r²SCAN, on three oxides and TiCoSb, whose gaps reach 2.2 eV, it fell short of all 14 measured coefficients, typically by a third. Our checks add no k-points between the lines that a note describes, so a value can occasionally be off by several times what they show, above all where many bands cross near an edge, as in a supercell."}, "notes": ["Each mass is that of one parabolic band with as many electrons and the same conductivity or Seebeck coefficient.", "The values without an axis are for grains of all orientations side by side. In so low a symmetry the axes are the conductivity's principal ones, which are found anew at each doping and temperature.", "While one sign of carrier conducts, the coefficient depends on how the relaxation time changes with energy, and not on its length. The second set of values has scattering in proportion to the density of states, which in doped crystals missed measurements by more, nearly always falling short, and sometimes had the wrong sign.", "The highest power factor is sought among the dopings of 10¹⁷ to 10²¹ per cm³ that give the coefficient the carriers' own sign, and leave the Fermi level within 0.5 eV of the gap.", "Doping only moves the Fermi level in the static crystal's bands, which is crude at 10²¹ per cm³. Phonon drag and polarons are left out, and whether the crystal can be so doped or so heated isn't calculated.", "The remaining notes are on the crystal's structure and ground state.", "The gap in r²SCAN is typically 20 to 30% too narrow, by our tests."], "caution": "Some of these results are doubtful; see the notes after them.", "structure": {"cell": {"a": 8.781, "b": 9.673, "c": 9.177, "beta": 114.71}, "sites": [["Ba", "2a", 0, 0, 0], ["Ba", "4e", 0.2705, 0.1823, 0.4373], ["In", "4e", 0.2593, 0.6292, 0.2601], ["P", "4e", 0.0432, 0.6308, 0.8623], ["P", "4e", 0.4157, 0.5855, 0.679], ["O", "4e", 0.0356, -0.0085, 0.7193], ["O", "4e", 0.0849, 0.7039, 0.733], ["O", "4e", 0.081, 0.221, 0.6046], ["O", "4e", 0.2019, 0.5918, 0.0118], ["O", "4e", 0.2942, 0.623, 0.5063], ["O", "4e", 0.341, 0.0366, 0.232], ["O", "4e", 0.4068, 0.0554, 0.8098], ["O", "4e", 0.4396, 0.7131, 0.7908]], "relaxed_in": "r²SCAN", "starting_structure": "a calculated one from the Materials Project"}, "values": {"net_doping_per_cm3": [1e+18, 1e+19, 1e+20, 1e+21], "seebeck_coefficient_microvolt_per_K": {"300 K": [-409, -218, -71, null], "600 K": [-500, -304, -129, null], "900 K": [-554, -357, -172, null]}, "seebeck_coefficient_with_scattering_by_density_of_states_microvolt_per_K": {"300 K": [-363, -176, -45, null], "600 K": [-451, -256, -88, null], "900 K": [-501, -305, -125, null]}, "seebeck_coefficient_by_axis_microvolt_per_K": {"best conducting": {"300 K": [-409, -218, -72, null], "600 K": [-501, -305, -130, null], "900 K": [-555, -359, -174, null]}, "second": {"300 K": [-409, -218, -72, null], "600 K": [-500, -304, -129, null], "900 K": [-554, -358, -173, null]}, "third": {"300 K": [-408, -217, -70, null], "600 K": [-498, -302, -127, null], "900 K": [-552, -354, -170, null]}}, "conductivity_over_relaxation_time_1e18_per_ohm_m_s": {"300 K": [0.053, 0.53, 5.0, null], "600 K": [0.051, 0.51, 4.9, null], "900 K": [0.049, 0.49, 4.7, null]}, "conductivity_over_relaxation_time_by_axis_1e18_per_ohm_m_s": {"best conducting": {"300 K": [0.059, 0.59, 5.6, null], "600 K": [0.057, 0.57, 5.5, null], "900 K": [0.055, 0.55, 5.3, null]}, "second": {"300 K": [0.055, 0.54, 5.2, null], "600 K": [0.052, 0.52, 5.0, null], "900 K": [0.05, 0.5, 4.8, null]}, "third": {"300 K": [0.046, 0.46, 4.3, null], "600 K": [0.044, 0.44, 4.2, null], "900 K": [0.042, 0.42, 4.0, null]}}, "fermi_level_above_the_conduction_band_bottom_eV": {"300 K": [-0.06, 0.01, 0.14, null], "600 K": [-0.17, -0.05, 0.13, null], "900 K": [-0.31, -0.12, 0.1, null]}, "conductivity_mass_in_electron_masses": {"300 K": [0.53, 0.53, 0.56, null], "600 K": [0.55, 0.55, 0.58, null], "900 K": [0.58, 0.58, 0.6, null]}, "seebeck_mass_in_electron_masses": {"300 K": [0.52, 0.52, 0.53, null], "600 K": [0.53, 0.53, 0.53, null], "900 K": [0.53, 0.53, 0.54, null]}, "highest_power_factor_over_relaxation_time_1e10_W_per_m_K2_s": {"300 K": 3.0, "600 K": 8.1, "900 K": 14}, "doping_at_that_power_factor_per_cm3": {"300 K": 3e+19, "600 K": 9e+19, "900 K": 2e+20}, "seebeck_coefficient_at_that_power_factor_microvolt_per_K": {"300 K": -130, "600 K": -136, "900 K": -138}, "gap_of_these_bands_eV": 4.76}, "ground_state": {"method": "r²SCAN", "program": "dft", "energy_above_hull_meV_per_atom": 0, "magnetic_order": "none"}, "notes_on_the_results": {"notes": ["The bands have a gap of 4.76 eV, against a gap of 4.76 eV without spin–orbit coupling.", "Within 0.3 eV of their bottom, the conduction bands have minima at Γ (one valley).", "The sums count the calculated bands' states within 1.2 eV of the band edges, with BoltzTraP2's limit on the Fermi function's argument (fd._FD_XMAX) set to 60. For the second set, our script finds the mean squared velocity at each energy in bins of 0.005 meV, on up to eight randomly shifted k-meshes.", "BoltzTraP2 interpolated the bands from 486 k-points that symmetry leaves distinct, and misses further points near the edges by about 1 meV. The crystal's lattice planes lie up to 9.7 Å apart, so each k-point near a band edge was put on a line of 16 across the zone, at right angles to those planes. As a check, the sums were repeated with lines of half as many, and with a Fourier series that is smoother from one line to the next, each time with other random shifts. That changes the given tables of Seebeck coefficients and conductivities by 2% or less, with a coefficient's size taken as at least 86 μV/K and at most 500.", "A null Seebeck coefficient at one doping is where the Fermi level would lie over 0.5 eV beyond the gap, which wasn't calculated."]}, "run_times": {"this_property": ["r²SCAN+SOC single point with band energies, 3 runs (50 atoms, 16 k-points): from 45 s (bands at 22 k-points) to 1.7 min (bands at 24 k-points) on 16 vCPUs (AMD EPYC), summing to 3.9 min.", "r²SCAN+SOC single point with band energies, 4 runs (50 atoms, 16 k-points, bands at 101 k-points): 5.2 to 9.4 min each on 16 vCPUs (Intel Xeon), summing to 30 min.", "BoltzTraP2, band interpolation and Boltzmann transport, 3 runs (50 atoms, 27 bands): from 28 s to 32 s (both of those: 486 irreducible k-points) on 4 vCPUs (AMD EPYC), summing to 89 s.", "BoltzTraP2, band interpolation and search for valleys (50 atoms, 27 bands, 88 irreducible k-points): 2 s on 4 vCPUs (Intel Xeon).", "Together these used 9.0 vCPU-hours."]}}